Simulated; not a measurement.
{"formula": "Cs2PtF6", "space_group": "P-3m1", "property": "point defect", "of": {"defect": "F vacancy"}, "method": {"name": "r²SCAN supercell at one k-point, searched from several starting structures in PBEsol, corrected for its size, and set against HSE06's band edges", "program": "VASP 6.6.1, with our DFT code for the band edges and the permittivity, and pydefect 0.10.1 for the correction", "known_error": "Seven anion vacancies' levels were 0.6 eV from measured ones on average; formation energies were 0.5 eV off for Schottky and Frenkel pairs, nearly all in halides, and a like calculation of neutral oxygen vacancies was 0.8 eV off."}, "notes": ["Charges from +1 to −1 were calculated, in a supercell of 54 atoms whose images lie 10.0 Å apart. There, at one mean-value k-point, away from Γ, VASP relaxed four defect structures with PBEsol, and then, with r²SCAN, the best at each charge that the defect held. A relaxation stops, often at its first step in the second functional, once it is predicted to gain under 4 meV more in the first or 8 meV in the second, and that gain is counted. One that runs out of steps may have up to 50 meV left. The size correction (after Kumagai and Oba) uses a static permittivity of 5.5 to 6.1 by axis.", "The band edges are HSE06's, by our DFT code, 5.0 eV apart. Aligned by the mean electrostatic potential, HSE06's valence-band top lies 1.17 eV below r²SCAN's, and its conduction-band bottom 0.60 eV above r²SCAN's, whose gap is 3.19 eV with the supercell's settings. These values leave out spin–orbit coupling, which narrows the ground state's gap by 0.24 eV. Unless it is said below, a deep level stays put while those edges move, so its depth changes by that edge's shift.", "The remaining notes are on the crystal's structure and ground state.", "In our tests on compounds of Rh, Ir, Pd, Pt or Au with oxygen or a halogen, the gap in r²SCAN was typically 30 to 50% narrower than HSE06's, which may itself be too wide.", "With spin–orbit coupling a gap in r²SCAN is usually too narrow, so it needn't be nearer the real one than the gap without."], "caution": "Some of these results are doubtful; see the notes after them.", "structure": {"cell": {"a": 6.231, "c": 5.009}, "sites": [["Cs", "2d", "1/3", "2/3", 0.2944], ["Pt", "1a", 0, 0, 0], ["F", "6i", 0.1512, 0.8488, 0.7865]], "relaxed_in": "r²SCAN", "starting_structure": "a calculated one from the Materials Project"}, "values": {"stable_charges": null, "transition_levels": null, "formation_energy_with_fermi_level_at_valence_band_top_eV": null, "formation_energy_with_fermi_level_in_mid_gap_eV": null}, "ground_state": {"method": "r²SCAN", "program": "our DFT code", "energy_above_hull_meV_per_atom": 0, "magnetic_order": "none"}, "notes_on_the_results": {"notes": ["The defect's levels aren't settled, since at a charge of −1 a run didn't finish or didn't settle.", "The study goes on without counting those runs of the defect, so none of the numbers below is settled. That leaves no calculated state at a charge of −1, though one there may be stable. It may lie far lower, so any formation energy below may be far too high, and any charge beyond those that were calculated is a guess. As the Fermi level rises through the gap, the defect's charge goes from +1 to 0. (+1/0) lies 1.03 eV above the valence-band top and 3.93 eV below the conduction-band bottom. A missing state could only deepen the donor level.", "At a charge of +1, its nearest Pt (at first 1.95 Å away) moves about 0.1 Å outwards. At a charge of 0, with one unpaired electron and 72% of the atoms' spin on one Pt, its nearest Pt (at first 1.95 Å away) moves by under 0.05 Å on average.", "Formation energy, not settled: 1.00 eV with the Fermi level in mid-gap (−0.03 eV at the valence-band top and 1.00 eV at the conduction-band bottom), under the conditions of growth that favour the defect most, with a chemical potential, counted from the element at 0 K, of −2.54 eV for F, in equilibrium with elemental Pt and solid Cs₃PtF₇ (structure by analogy). Under the conditions that favour it least, it costs 1.45 eV more. Where the energy is below zero, the defect would form until it had moved the Fermi level.", "At a charge of +1 the defect can capture an electron from the conduction-band bottom, which frees 3.93 eV. Its luminescence isn't settled, since its levels aren't, so these numbers are only for information. The atoms then move, by 5.1 amu^½ Å in mass-weighted distance, and give 1.25 eV to phonons, so the emission peaks at 2.68 eV. Of that relaxation, 0.44 eV is the correction for the cell's size, mostly for the ions' polarisation beyond it. The motion and its forces are only those within the cell. By the forces that set off that motion, the phonons' mean energy is 66 meV, and so the Huang–Rhys factor is 19. That makes the band 0.67 eV wide at half its height in the cold, and 0.73 eV at 300 K. The two states' parabolas cross 1.4 eV up, which is the classical barrier to capture without light. Any error in HSE06's gap passes into these energies.", "At a charge of −1 at least one starting structure didn't settle, or rearranged the whole cell, and is left out."]}, "run_times": {"this_property": ["Our DFT code, r²SCAN single point (9 atoms, 80 k-points): 6 s on 4 vCPUs (Intel Xeon).", "Our DFT code, HSE06 single point with band energies (9 atoms, 36 k-points, bands at 2 k-points): 12 s on 16 vCPUs (Intel Xeon).", "Our DFT code, r²SCAN single point with band energies (9 atoms, 150 k-points, bands at 4 k-points): 12 s on 4 vCPUs (Intel Xeon).", "Our DFT code, r²SCAN DFPT Γ-point phonons, permittivity and Born charges with their ground state (9 atoms, 80 k-points, further k-points of its own for the field's response): 16 s on 16 vCPUs (AMD EPYC).", "pydefect, finite-size charge corrections, 3 runs: 2 s each on 4 vCPUs, summing to 6 s.", "Its runs, timed or not, include those on the perfect crystal, and any on an element, but not those behind its hull of competing phases."]}}